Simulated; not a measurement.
{"formula": "Ba2Zn2P2O", "space_group": "C2/m", "property": "Seebeck coefficient against doping and temperature", "of": {"carriers": "electrons"}, "method": {"name": "Boltzmann equation at a constant relaxation time, on HSE06's bands with spin–orbit coupling, as our own script fitted them to its levels and r²SCAN's", "program": "The DFT code and BoltzTraP2 26.3.1", "known_error": "In our only tests with gaps over 1 eV in r²SCAN, on three oxides and TiCoSb, whose gaps reach 2.2 eV, it fell short of all 14 measured coefficients, typically by a third."}, "notes": ["BoltzTraP2 interpolated the bands from 428 k-points that symmetry leaves distinct, and misses further points near the edges by about 1 meV.", "Each mass is that of one parabolic band with as many electrons and the same conductivity or Seebeck coefficient.", "The values without an axis are for grains of all orientations side by side. In so low a symmetry the axes are the conductivity's principal ones, which are found anew at each doping and temperature.", "While one sign of carrier conducts, the coefficient depends on how the relaxation time changes with energy, and not on its length. The second set of values has scattering in proportion to the density of states, which in doped crystals missed measurements by more, nearly always falling short, and sometimes had the wrong sign.", "The highest power factor is sought among the dopings of 10¹⁷ to 10²¹ per cm³ that give the coefficient the carriers' own sign, and leave the Fermi level within 0.5 eV of the gap.", "Doping only moves the Fermi level in the static crystal's bands, which is crude at 10²¹ per cm³. Phonon drag and polarons are left out, and whether the crystal can be so doped or so heated isn't calculated.", "The remaining notes are on the crystal's structure and ground state.", "The gap of an oxide of Zn, Cd, In or tetravalent Sn in r²SCAN is often half the real one."], "caution": "Some of these results are doubtful; see the notes after them.", "structure": {"cell": {"a": 12.029, "b": 4.027, "c": 7.359, "beta": 122.38}, "sites": [["Ba", "4i", 0.4535, 0, 0.7087], ["Zn", "4i", 0.1951, 0, 0.0826], ["P", "4i", 0.1927, 0, 0.7348], ["O", "2a", 0, 0, 0]], "relaxed_in": "r²SCAN", "starting_structure": "a calculated one from the Open Quantum Materials Database"}, "values": {"net_doping_per_cm3": [1e+18, 1e+19, 1e+20, 1e+21], "seebeck_coefficient_microvolt_per_K": {"300 K": [-378, -189, -57, null], "600 K": [-468, -273, -106, null], "900 K": [-522, -326, -148, null]}, "seebeck_coefficient_with_scattering_by_density_of_states_microvolt_per_K": {"300 K": [-328, -147, -33, null], "600 K": [-417, -224, -66, null], "900 K": [-466, -271, -94, null]}, "seebeck_coefficient_by_axis_microvolt_per_K": {"best conducting": {"300 K": [-377, -189, -57, null], "600 K": [-467, -272, -106, null], "900 K": [-522, -325, -147, null]}, "second": {"300 K": [-379, -191, -59, null], "600 K": [-471, -277, -111, null], "900 K": [-529, -333, -157, null]}, "third": {"300 K": [-377, -189, -56, null], "600 K": [-466, -272, -102, null], "900 K": [-517, -321, -139, null]}}, "conductivity_over_relaxation_time_1e18_per_ohm_m_s": {"300 K": [0.088, 0.87, 7.9, null], "600 K": [0.083, 0.83, 7.7, null], "900 K": [0.079, 0.78, 7.3, null]}, "conductivity_over_relaxation_time_by_axis_1e18_per_ohm_m_s": {"best conducting": {"300 K": [0.18, 1.8, 16, null], "600 K": [0.17, 1.7, 16, null], "900 K": [0.16, 1.6, 15, null]}, "second": {"300 K": [0.049, 0.49, 4.6, null], "600 K": [0.048, 0.47, 4.5, null], "900 K": [0.046, 0.46, 4.4, null]}, "third": {"300 K": [0.035, 0.35, 3.2, null], "600 K": [0.033, 0.33, 3.0, null], "900 K": [0.031, 0.31, 2.8, null]}}, "undoped_seebeck_coefficient_microvolt_per_K": {"900 K": -420}, "undoped_seebeck_coefficient_with_scattering_by_density_of_states_microvolt_per_K": {"900 K": -885}, "undoped_seebeck_coefficient_by_axis_microvolt_per_K": {"best conducting": {"900 K": -378}, "second": {"900 K": -526}, "third": {"900 K": -498}}, "undoped_conductivity_over_relaxation_time_1e18_per_ohm_m_s": {"900 K": 0.00033}, "undoped_conductivity_over_relaxation_time_by_axis_1e18_per_ohm_m_s": {"best conducting": {"900 K": 0.00068}, "second": {"900 K": 0.00018}, "third": {"900 K": 0.00013}}, "undoped_carriers_of_each_sign_per_cm3": {"900 K": 3000000000000000.0}, "fermi_level_above_the_conduction_band_bottom_eV": {"300 K": [-0.05, 0.02, 0.18, null], "600 K": [-0.15, -0.03, 0.17, null], "900 K": [-0.28, -0.1, 0.14, null]}, "conductivity_mass_in_electron_masses": {"300 K": [0.32, 0.33, 0.36, null], "600 K": [0.34, 0.34, 0.37, null], "900 K": [0.36, 0.36, 0.39, null]}, "seebeck_mass_in_electron_masses": {"300 K": [0.41, 0.41, 0.42, null], "600 K": [0.41, 0.41, 0.42, null], "900 K": [0.42, 0.42, 0.43, null]}, "highest_power_factor_over_relaxation_time_1e10_W_per_m_K2_s": {"300 K": 3.3, "600 K": 9.0, "900 K": 16}, "doping_at_that_power_factor_per_cm3": {"300 K": 2e+19, "600 K": 6e+19, "900 K": 1e+20}, "seebeck_coefficient_at_that_power_factor_microvolt_per_K": {"300 K": -132, "600 K": -137, "900 K": -140}, "gap_of_these_bands_eV": 1.61}, "ground_state": {"method": "r²SCAN", "program": "dft", "energy_above_hull_meV_per_atom": 15, "magnetic_order": "none"}, "notes_on_the_results": {"notes": ["The bands are r²SCAN's, corrected by a fit to HSE06's own levels at 60 k-points. Near the edges the fit misses a point that is left out of it by about 2 meV, on average.", "The bands have a gap of 1.61 eV, against a gap of 1.17 eV in r²SCAN with spin–orbit coupling.", "Within 0.3 eV of their bottom, the conduction bands have minima at the zone-boundary point k = (1, 0, 0) (one valley). Here k is in the reciprocal axes of the conventional cell. Valleys with a barrier of under 15 meV between them count as one.", "The undoped values hang on the gap, and the coefficient above all on the assumption that electrons and holes have the same relaxation time. At 900 K they hold only for a perfect crystal, since a real one's defects can outnumber so few carriers. At 900 K the coefficient can be tens of μV/K off, since the sums count no state over 18 kT from the Fermi level. At 300 and 600 K the gap is too wide for the sums to give them.", "A null Seebeck coefficient at one doping is where the Fermi level would lie over 0.5 eV beyond the gap, which wasn't calculated."]}, "run_times": {"this_property": ["r²SCAN+SOC single point with band energies, 5 runs (7 atoms, 60 k-points): from 8 s (bands at 15 k-points) to 27 s (bands at 136 k-points) on 16 vCPUs (Intel Xeon), summing to 79 s.", "Gaussian-process model of a hybrid's correction to the bands, 3 runs: 1 to 2 s each on 4 vCPUs (Intel Xeon), summing to 5 s.", "HSE06+SOC single point with band energies, 2 runs (7 atoms, 45 k-points, light settings): 78 s (bands at 20 k-points) and 1.8 min (bands at 25 k-points) on 16 vCPUs (Intel Xeon).", "BoltzTraP2, band interpolation and Boltzmann transport (7 atoms, 6 bands, 428 irreducible k-points): 6 s on 4 vCPUs (Intel Xeon).", "BoltzTraP2, band interpolation and search for valleys (7 atoms, 6 bands, 428 irreducible k-points): 5 s on 4 vCPUs (Intel Xeon).", "Together these used 72 vCPU-minutes."]}}